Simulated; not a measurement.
{"formula": "NpHIBr", "space_group": "R3m", "property": "relaxed structure and formation energy", "method": {"name": "r²SCAN+rVV10", "program": "dft", "known_error": "On compounds of Pa to Cm in our tests, with or without rVV10, it missed over 50 measured formation enthalpies by 0.07 to 0.08 eV per atom and 147 volumes by 2.2% on average."}, "notes": ["A learned potential took the relaxation's first steps, and DFT finished it. No distortion of lower symmetry was looked for, except any that an order of spins or orbitals brings, so the crystal may be unstable against one.", "The values with spin–orbit coupling rest on a further run, with no atom moved and the spins started along c. All the others leave it out. With Pa to Cm we haven't tested the coupling's effect on the formation energy against measurement, and it can differ much between functionals and between programs.", "The hull is built from a list of measured and predicted phases of these elements, in the same method. Most of those were relaxed by a learned potential and then loosely by DFT, which in a few left the potential's cell as it was.", "In our tests the cohesive energies of Th to Cm missed by up to 1 eV per atom.", "The formation energy leaves out zero-point energy, which matters with so much hydrogen.", "Our list of phases has no other structure of this formula, so none was compared.", "A partly filled 5f shell has several states in r²SCAN, and a calculation can end in one that is up to 0.1 eV per atom above the lowest, with another gap and another ranking of the magnetic orders.", "The moments on neptunium are the spins alone, without the orbital moment, which opposes the spin and is usually as large or larger. The real moments on neptunium, and their order, may be quite different, or they may vanish.", "Neptunium has no stable isotope, so this crystal is radioactive.", "With spin–orbit coupling a gap in r²SCAN+rVV10 is usually too narrow, so it needn't be nearer the real one than the gap without.", "r²SCAN+rVV10 can choose the wrong magnetic order, or give one to a crystal that really has none."], "values": {"formation_energy_eV_per_atom": -1.387, "energy_above_hull_meV_per_atom": 0, "cohesive_energy_eV_per_atom": 3.93, "band_gap_eV": 1.78, "gap_is_direct": false, "least_direct_gap_eV": 1.8, "density_g_per_cm3": 7.1, "volume_Å3_per_atom": 26.02, "magnetic_order": "antiferromagnetic", "kind_of_order_is_decided_in_this_method": true, "net_moment_μB_per_formula_unit": 0.0, "formation_energy_with_spin_orbit_eV_per_atom": -1.326, "band_gap_with_spin_orbit_eV": 1.54, "dimensions_of_bonding": 2, "is_polar": true, "nearest_neighbours_Å": {"Np–H": 2.33, "Np–Br": 3.01, "H–I": 3.16}, "neighbours": {"Np": "3 H at 2.33 Å, 3 Br at 3.01 Å and 3 I at 3.20 Å", "H": "3 Np at 2.33 Å", "I": "3 H at 3.16 Å and 3 Np at 3.20 Å", "Br": "3 Np at 3.01 Å"}, "lowest_mixture_of_other_formulas": [{"formula": "NpHI2", "space_group": "R3m", "share_of_atoms": 0.5, "formation_energy_eV_per_atom": -1.223, "structure_is_from": "Alexandria"}, {"formula": "NpBr3", "space_group": "P6_3/m", "share_of_atoms": 0.333, "formation_energy_eV_per_atom": -1.952, "structure_is_from": "the Materials Project"}, {"formula": "NpH3", "space_group": "Pm-3n", "share_of_atoms": 0.167, "formation_energy_eV_per_atom": -0.618, "structure_is_by_analogy": true}], "energy_above_that_mixture_meV_per_atom": -22}, "structure": {"cell": {"a": 4.031, "c": 22.191}, "sites": [["Np", "3a", 0, 0, 0], ["H", "3a", 0, 0, 0.336], ["I", "3a", 0, 0, 0.7654], ["Br", "3a", 0, 0, 0.5805]], "relaxed_in": "r²SCAN+rVV10", "before_relaxation": {"source": "a calculated one from the Alexandria database", "space_group": "R3m", "cell": {"a": 3.953, "c": 23.456}, "sites": [["Np", "3a", 0, 0, 0], ["H", "3a", 0, 0, 0.3355], ["I", "3a", 0, 0, 0.7599], ["Br", "3a", 0, 0, 0.5842]]}}, "notes_on_the_results": {"notes": ["The lowest orders that were compared lie within 1 meV per magnetic atom of each other, so in this method the crystal would order only below about 10 K, if at all, unless other pairs of spins couple more strongly.", "Through its 3 H, 3 I and 3 Br, Np shares faces with 6 Np.", "The strongest bonds, judged by their lengths, form layers, and the shortest contact between those is I–Br at 4.03 Å.", "The formation energy is relative to α-Np, H₂ molecules, solid I₂ and solid Br₂.", "Its gap is called direct or indirect in the zone of the magnetic cell, which is 4 times as large as the crystal's primitive cell and folds its bands. r²SCAN puts the filled 5f levels of neptunium too high and the empty ones too low, so the real gap may be much wider than r²SCAN's, as it was by 1.5 to 2 eV in our tests of three dioxides."]}, "run_times": {"relaxation_and_ground_state": ["The learned potential PET-OMat, first guess at the structure, which DFT may not use (4 atoms): 14 s on 4 vCPUs (AMD EPYC).", "r²SCAN+rVV10 single point, 9 runs (spin-polarised): from 14 s (4 atoms, 64 k-points, light settings) to 54 s (4 atoms, 100 k-points) on 4 vCPUs (Intel Xeon), summing to 4.2 min.", "r²SCAN+rVV10 single point, 3 runs (16 atoms, spin-polarised, light settings): from 23 s (32 k-points) to 62 s (64 k-points) on 16 vCPUs (Intel Xeon), summing to 2.2 min.", "r²SCAN+rVV10 relaxation, 2 runs (4 atoms, 100 k-points, spin-polarised): 52 s (2 steps) and 2.3 min (10 steps) on 4 vCPUs (Intel Xeon).", "r²SCAN+rVV10 relaxation, 4 runs (spin-polarised): from 25 s (4 atoms, 512 k-points, 2 steps) to 4.8 min (16 atoms, 128 k-points, 4 steps) on 16 vCPUs, summing to 8.7 min.", "r²SCAN+rVV10 single point with band energies, 3 runs (16 atoms, spin-polarised): from 73 s (16 k-points, bands at 12 k-points) to 5.5 min (128 k-points, bands at 46 k-points) on 16 vCPUs, summing to 8.6 min.", "r²SCAN+rVV10+SOC single point with band energies, 2 runs (16 atoms, 16 k-points): 9.2 min (bands at 12 k-points) and 16 min (with a search for the band edges over many further k-points) on 16 vCPUs.", "Together these used 12 vCPU-hours."]}}